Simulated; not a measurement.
{"material": "amorphous Hf₅₅Zr₃₂Si₁₃ oxide", "family": "amorphous high-κ oxides", "design": {"base": "Hf", "second": "Si", "second_percent": 13, "third": "Zr", "third_percent": 32, "fourth": null, "fourth_percent": 0, "nitrogen": 0}, "nominal_atomic_percent": {"Hf": 18.33, "O": 66.67, "Si": 4.33, "Zr": 10.67}, "method": "One cell of this glass, which learned potentials quenched from the melt and DFT then relaxed. One cell's values scatter about the glass's. Springs kept the hot anions from pairing. So fast a quench leaves more disorder than a real glass has, and the composition may really crystallise or unmix. VASP then calculated the cells in r²SCAN+rVV10 at one k-point, without spin. A cell counts as relaxed if no force is over 0.15 eV/Å. A learned potential proposes how the ions follow a strain or a field, and directions in which it slides are pinned. That can leave one cell's modulus a fifth too high. The moduli are Voigt's averages, an upper bound. Neighbours are counted within 1.32 times the cation's usual distance to its three nearest anions, and their means are over the cations. The mean bond length averages each kind of bond's median. The formation energy is from the elements' crystals and molecules, whose runs had their own cutoff and k-meshes, with no correction. The electrons' responses are plain r²SCAN's. The spectrum is of independent electrons on a finer mesh, with the empty bands raised by HSE06's shift. Tauc's line is fitted where α is 30,000 to 200,000 per cm, and no gap is given where it ends well below the cells' lowest transitions. The index is at 633 nm, from ε∞ in a finite field, with that spectrum's dispersion.", "check_against_measurements": {"summary": "Against measurements on dense films and bulk glasses of oxides and oxynitrides, this method's mean error, and its root-mean-square error in a change, were: density 1% low and 5% (45 cases); Young's modulus 18% low and 21% (29 cases); index 1% high and 3% (34 cases); dielectric constant κ 3% low and 37% (76 cases); Tauc gap 13% low and 23% (31 cases, and 1 with no value). Over amorphous materials of all sorts, they were 1% high and 2% for 50 bond lengths, and 1% high and 13% for 53 coordination numbers. No formation energy or thermal conductivity was compared.", "properties": {"density": {"bar": "met", "least_change_taken_as_resolved": "12%"}, "Young's modulus": {"bar": "missed, with an error in a change of 21% (23% among films), against a bar of 11% and 64% for predicting no change", "least_change_taken_as_resolved": "26%"}, "refractive index": {"bar": "missed, with an error in a change of 4.1% among films, against a bar of 3.5% and 19% for predicting no change", "least_change_taken_as_resolved": "7%"}, "dielectric constant κ": {"bar": "missed, with an error in a change of 37% (45% among films), against a bar of 15% and 90% for predicting no change", "least_change_taken_as_resolved": "57%"}, "Tauc gap": {"bar": "missed, with an error in a change of 23%, against a bar of 9% and 39% for predicting no change", "least_change_taken_as_resolved": "26%"}, "mean bond length": {"bar": "missed, with an error in a change of 2.7% among films, against a bar of 2% and 22% for predicting no change", "least_change_taken_as_resolved": "4%"}, "mean coordination number": {"bar": "missed, with an error in a change of 13% (15% among films), against a bar of 10% and 69% for predicting no change", "least_change_taken_as_resolved": "17%"}}}, "known_limit": "In the comparison with measurements, five of nine films with much La or Zr had a calculated κ of 1.6 to 1.8 times the measured one, though two of LaLuO₃ had a third too little. So a rise in κ that comes from adding either may not be real.", "atoms_in_the_cell": {"Hf": 19, "O": 68, "Si": 4, "Zr": 11}, "density_g_per_cm3": 7.423, "youngs_modulus_gpa": 130.717, "mean_coordination": 6.235, "mean_bond_length_angstrom": 2.092, "formation_energy_ev_per_atom": -3.594, "static_dielectric_constant": 18.277, "refractive_index": 2.074, "tauc_gap_ev": 5.368, "bulk_modulus_gpa": 124.34, "shear_modulus_gpa": 49.335, "electronic_dielectric_constant": 4.174, "hse06_gap_between_levels_at_gamma_ev": 5.192, "failures": [], "structure_from_the_learned_potential": {"cubic_cell_side_angstrom": 10.852, "positions_angstrom": {"Hf": [[8.735, 5.838, 7.723], [5.783, 2.312, 4.575], [5.529, 8.236, 5.198], [9.908, 8.677, 8.507], [9.077, 2.75, 3.768], [9.045, 8.455, 5.272], [2.672, 8.671, 7.21], [1.201, 6.098, 8.692], [6.702, 4.498, 1.922], [3.738, 2.482, 7.011], [10.388, 3.24, 6.814], [1.038, 5.852, 5.253], [4.189, 5.562, 6.914], [4.167, 6.274, 10.787], [7.425, 0.398, 6.636], [10.735, 0.231, 3.048], [0.597, 0.251, 6.401], [6.257, 1.278, 9.39], [9.58, 1.284, 9.618]], "O": [[3.193, 1.074, 1.983], [9.495, 3.838, 8.538], [2.718, 4.54, 5.124], [8.01, 8.012, 8.63], [0.085, 4.049, 4.831], [8.386, 4.739, 3.423], [10.428, 4.979, 1.529], [2.719, 10.696, 10.568], [2.914, 2.846, 0.184], [10.275, 1.632, 5.231], [4.71, 3.336, 2.148], [2.093, 10.742, 7.877], [5.807, 7.666, 10.503], [8.023, 1.433, 8.237], [0.15, 7.637, 1.598], [7.155, 9.388, 5.779], [10.639, 1.501, 7.902], [1.043, 8.176, 8.503], [10.055, 6.498, 9.291], [10.287, 6.802, 4.32], [9.976, 10.239, 9.688], [3.123, 4.144, 7.87], [2.338, 6.666, 6.699], [8.895, 0.919, 2.718], [7.494, 7.337, 4.297], [6.096, 3.175, 8.888], [10.488, 2.654, 10.828], [3.925, 9.606, 5.595], [5.251, 5.731, 8.712], [5.593, 4.715, 0.099], [4.937, 6.294, 5.003], [2.451, 9.639, 2.382], [2.271, 3.715, 2.789], [7.149, 2.593, 2.829], [2.317, 6.66, 3.74], [0.377, 5.079, 7.106], [1.209, 9.253, 5.996], [9.538, 10.03, 6.793], [2.969, 6.675, 9.34], [9.777, 7.354, 6.777], [3.706, 1.865, 4.815], [6.431, 10.311, 8.41], [5.215, 6.069, 2.204], [2.691, 5.639, 1.27], [7.736, 1.863, 5.18], [8.048, 3.817, 0.652], [3.828, 7.957, 1.015], [5.625, 1.241, 6.441], [1.554, 0.488, 4.318], [8.625, 4.425, 6.15], [7.777, 1.027, 10.739], [9.923, 9.508, 3.9], [7.06, 9.639, 1.676], [0.66, 0.177, 1.237], [5.54, 0.624, 3.398], [3.975, 9.38, 8.771], [0.114, 2.366, 2.832], [1.682, 2.262, 6.454], [5.834, 4.299, 3.958], [4.977, 8.835, 3.38], [7.685, 6.583, 1.603], [7.686, 5.34, 9.419], [5.325, 1.426, 0.478], [4.712, 7.728, 7.089], [7.009, 6.415, 6.801], [0.923, 4.778, 10.156], [5.141, 3.803, 6.269], [4.126, 1.257, 8.749]], "Si": [[2.235, 10.794, 1.223], [4.061, 2.26, 1.133], [6.228, 4.655, 9.454], [3.23, 10.777, 9.044]], "Zr": [[9.542, 6.495, 2.449], [1.222, 3.688, 0.983], [1.609, 2.656, 4.373], [7.118, 5.44, 5.05], [6.021, 7.974, 1.705], [9.519, 4.585, 10.442], [6.042, 8.307, 8.627], [2.069, 7.537, 1.987], [3.779, 5.049, 3.324], [7.07, 0.736, 1.79], [3.732, 10.633, 3.897]]}}, "structure_relaxed_by_dft": {"cubic_cell_side_angstrom": 10.777, "positions_angstrom": {"Hf": [[8.721, 5.826, 7.66], [5.75, 2.301, 4.579], [5.484, 8.183, 5.152], [9.886, 8.607, 8.492], [9.032, 2.744, 3.745], [8.962, 8.385, 5.253], [2.661, 8.59, 7.182], [1.22, 6.021, 8.63], [6.643, 4.449, 1.881], [3.721, 2.459, 7.0], [10.305, 3.177, 6.793], [0.964, 5.839, 5.22], [4.096, 5.523, 6.844], [4.138, 6.249, 10.701], [7.423, 0.381, 6.601], [10.69, 0.209, 3.012], [0.586, 0.227, 6.362], [6.236, 1.24, 9.307], [9.532, 1.273, 9.599]], "O": [[3.182, 1.048, 1.975], [9.444, 3.782, 8.509], [2.676, 4.528, 5.122], [8.008, 7.924, 8.596], [0.043, 4.024, 4.793], [8.313, 4.73, 3.379], [10.342, 4.97, 1.545], [2.723, 10.571, 10.499], [2.881, 2.798, 0.165], [10.204, 1.614, 5.209], [4.684, 3.322, 2.112], [2.098, 10.66, 7.815], [5.776, 7.614, 10.421], [7.998, 1.446, 8.185], [0.09, 7.653, 1.569], [7.096, 9.333, 5.708], [10.584, 1.458, 7.877], [1.084, 8.11, 8.526], [10.01, 6.449, 9.241], [10.143, 6.766, 4.301], [9.953, 10.162, 9.663], [3.067, 4.122, 7.857], [2.265, 6.615, 6.647], [8.858, 0.917, 2.709], [7.404, 7.316, 4.136], [6.021, 3.133, 8.781], [10.413, 2.652, 0.012], [3.886, 9.546, 5.574], [5.293, 5.717, 8.557], [5.532, 4.685, 0.056], [4.883, 6.246, 4.947], [2.319, 9.588, 2.391], [2.276, 3.687, 2.785], [7.1, 2.579, 2.83], [2.247, 6.621, 3.714], [0.291, 5.056, 7.067], [1.171, 9.141, 5.972], [9.449, 9.964, 6.76], [3.03, 6.618, 9.173], [9.803, 7.326, 6.74], [3.678, 1.85, 4.824], [6.439, 10.205, 8.334], [5.163, 6.03, 2.159], [2.658, 5.613, 1.248], [7.704, 1.858, 5.156], [7.958, 3.713, 0.612], [3.777, 7.938, 0.996], [5.605, 1.241, 6.445], [1.539, 0.475, 4.327], [8.518, 4.408, 6.12], [7.74, 0.961, 10.665], [9.836, 9.453, 3.899], [7.083, 9.546, 1.724], [0.63, 0.248, 1.163], [5.503, 0.621, 3.394], [3.996, 9.297, 8.706], [0.139, 2.341, 2.826], [1.651, 2.278, 6.45], [5.786, 4.272, 3.928], [4.89, 8.786, 3.34], [7.618, 6.488, 1.485], [7.649, 5.291, 9.329], [5.305, 1.394, 0.467], [4.653, 7.652, 7.004], [7.052, 6.573, 6.661], [0.932, 4.745, 10.105], [5.085, 3.789, 6.224], [4.114, 1.238, 8.711]], "Si": [[2.194, 10.725, 1.199], [4.042, 2.231, 1.109], [6.188, 4.61, 9.344], [3.231, 10.68, 8.983]], "Zr": [[9.418, 6.498, 2.417], [1.21, 3.652, 0.999], [1.607, 2.649, 4.379], [7.075, 5.425, 4.989], [5.984, 7.922, 1.702], [9.442, 4.567, 10.39], [6.035, 8.179, 8.529], [2.012, 7.494, 1.956], [3.752, 5.027, 3.311], [7.038, 0.727, 1.798], [3.689, 10.557, 3.876]]}}, "run_times": ["melt and quench on the learned potential PET-MAD-S 1.6 (with VASP's single points, to correct its pressure), 6 runs (99 to 102 atoms): 4,704 to 10,999 s each on 4 vCPUs (AMD EPYC, Intel Xeon).", "r²SCAN+rVV10 relaxation in VASP, 6 runs (99 to 102 atoms): 292 to 519 s each on 16 vCPUs (AMD EPYC, Intel Xeon).", "r²SCAN response to a field in VASP, 4 runs (99 to 102 atoms): 1,040 to 1,951 s each on 16 vCPUs (AMD EPYC, Intel Xeon).", "r²SCAN+rVV10 force constants in VASP, 4 runs (99 to 102 atoms): 507 to 998 s each on 16 vCPUs (AMD EPYC, Intel Xeon).", "r²SCAN+rVV10 elastic constants in VASP, 6 runs (99 to 102 atoms): 898 to 3,367 s each on 16 vCPUs (AMD EPYC, Intel Xeon).", "HSE06 levels in VASP, 4 runs (99 to 102 atoms): 183 to 456 s each on 16 vCPUs (AMD EPYC, Intel Xeon).", "r²SCAN optical spectrum in VASP, 4 runs (99 to 102 atoms): 584 to 1,061 s each on 16 vCPUs (AMD EPYC, Intel Xeon)."]}